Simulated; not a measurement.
{"formula": "Mg7Zn2", "space_group": "P-3m1", "property": "orbital make-up of the electronic states", "method": {"name": "r²SCAN, with Löwdin's projections of the states", "program": "our DFT code", "known_error": "In our tests on 61 crystals, our DFT code and VASP agreed within 0.05 eV on a centre and 1 point on a share nine times in ten, but another choice of orbitals often changes a share by 10 to 60% of itself, and typically moves a centre by 0.1 eV, or by 0.3 for an early metal's d and 0.7 for a metal's p."}, "notes": ["Our DFT code projects the states on free atoms' orbitals, made orthogonal by Löwdin's method, and our own script averages over energy, so counts and shares are approximate.", "A shell's centre is the mean energy of the middle 80% of its filled states, over all its element's atoms, and its marks are the means around their 10% and 90% points. Its count includes its share of the bonds, so a formally empty shell has one too.", "In our tests against measurement (in arXiv:1505.05245 and arXiv:2007.11150), r²SCAN put the d states of Zn and Cd 1.6 to 3.2 eV too high.", "Energies are from the Fermi level, and states are counted down to −17 eV. A shell may have gaps between its marks, so its centre is a mean and needn't be a level. Weight in a distant band can pull a mark far out, and the centre too.", "Densities of states are of both spins, and are converged to about 5%, except beside narrow peaks and in dips. Those at the Fermi level are averaged over about 0.1 eV, so beside a steep edge they take in its tail."], "caution": "Some of these results are doubtful; see the notes after them.", "values": {"filled_shells": {"Zn 3d": {"electrons_per_atom": 10.0, "centre_eV": -7.58, "lower_mark_eV": -7.7, "upper_mark_eV": -7.5}}, "states_at_the_fermi_level_per_eV_per_atom": 0.37, "mean_states_per_eV_per_atom_in_ranges_from_the_fermi_level": {"−1.5 to 0 eV": 0.32, "−0.3 to 0 eV": 0.33, "0 to 0.3 eV": 0.36, "0 to 1.5 eV": 0.39}, "shares_at_the_fermi_level_percent": {"the rest": 100}, "states_at_the_fermi_level_per_eV_per_atom_of_its_element": {"Zn 3d": 0.005}}, "structure": {"cell": {"a": 4.833, "c": 8.988}, "sites": [["Mg", "1a", 0, 0, 0], ["Mg", "2c", 0, 0, 0.3307], ["Mg", "2d", "1/3", "2/3", 0.1797], ["Mg", "2d", "1/3", "2/3", 0.5464], ["Zn", "2d", "1/3", "2/3", 0.8564]], "relaxed_in": "r²SCAN", "starting_structure": "a calculated one from the Alexandria database"}, "ground_state": {"method": "r²SCAN", "program": "our DFT code", "energy_above_hull_meV_per_atom": 55, "magnetic_order": "none"}, "notes_on_the_results": {"notes": ["Within 1.5 eV of the Fermi level the density of states, per eV and atom and averaged over about 0.1 eV, is highest (0.41) at +0.80 eV. Within 1.5 eV of the Fermi level it is lowest (0.29) at −0.30 eV.", "The rest of the states lies in shells that aren't named, such as most elements' outer s, or in no orbital, as between the atoms. At the Fermi level it is so large that the named shells are a poor description. Most metals' empty p shells aren't projected on, so their neighbours' counts and shares take in part of that weight."]}, "run_times": {"this_property": ["Our DFT code, r²SCAN single point with density of states (9 atoms, 324 k-points, 2,048-point k-mesh for the density of states): 13 s on 16 vCPUs (AMD EPYC)."]}}